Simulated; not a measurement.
{"series": "A metal's adatom takes a ligand from the terrace and desorbs (the metal and its face: Ir on Ir(111); the element that it takes: O; its other ligands, which are O atoms: 0; the atoms of that element on the cell's terrace: 9)", "what_changes": "the atoms of that element that it already has", "about": "These values are gathered from the members' own records, and the series may have further members that aren't given here. A pair of members is compared in the methods that have both. The methods disagree on it if two put it in opposite orders, each by more than any stated margin, and it's otherwise too close to tell if one is within that margin. Signs are counted likewise. A percentage is null where the mean size is within the margin. Agreement between methods doesn't show that they're right.", "quantities": [{"quantity": "the barrier to the ligand's uptake, from the lowest earlier minimum, in eV", "methods_and_checks": ["Plane-wave PAW DFT on slabs in the DFT code, with no zero-point terms. A learned potential proposed the structures, r²SCAN+rVV10 converged them, and any other method is a single point on those. This sort of step hasn't been checked against measurements. In a related check of 14 measured bonds of H, O, Cl and I atoms to metals, r²SCAN+rVV10 overbound by a mean 12% (28% in the four with a halogen), where RPBE erred by 5%. RPBE has no dispersion term, so can put a state that dispersion binds, as it does a large adsorbed molecule, far too high. The methods' agreement is therefore also counted without it. Each member's path starts from just one arrangement. So a difference of several tenths of an eV, or as much as a barrier itself, may only reflect the side from which the ligand comes, or a missed path."], "members": [{"member": "1", "note": "Its own record lists a doubt. It counts from a form of the surface 0.38 eV below the prepared one. The barrier counts from before a move of 1.5 Å to the path's start, whose own saddle wasn't located. Its path ends 0.19 eV above the lowest adsorbed product found. ", "r²SCAN+rVV10": 0.73, "rev-vdW-DF2": 0.58, "RPBE": 0.54}, {"member": "2", "note": "Its own record lists a doubt. It counts from a form of the surface 0.16 eV below the prepared one. The barrier counts from before a move of 1.5 Å to the path's start, whose own saddle wasn't located. Its path ends 0.31 eV above the lowest adsorbed product found. ", "r²SCAN+rVV10": 0.98, "rev-vdW-DF2": 0.83, "RPBE": 0.81}], "agreement": {"margin": 0.03, "all methods but RPBE": {"on_each_member's_sign": {"agree": 2, "disagree": 0}, "on_each_pair's_order": {"agree": 1, "disagree": 0}}, "all methods": {"on_each_member's_sign": {"agree": 2, "disagree": 0}, "on_each_pair's_order": {"agree": 1, "disagree": 0}}, "rev-vdW-DF2 against r²SCAN+rVV10": {"on_each_member's_sign": {"agree": 2, "disagree": 0}, "on_each_pair's_order": {"agree": 1, "disagree": 0}, "mean_difference": -0.15, "mean_absolute_difference_as_percent_of_the_mean_size": 17.5, "mean_absolute_difference_in_changes_between_members_as_percent_of_their_mean_size": 0.0}, "RPBE against r²SCAN+rVV10": {"on_each_member's_sign": {"agree": 2, "disagree": 0}, "on_each_pair's_order": {"agree": 1, "disagree": 0}, "mean_difference": -0.18, "mean_absolute_difference_as_percent_of_the_mean_size": 21.1, "mean_absolute_difference_in_changes_between_members_as_percent_of_their_mean_size": 8.0}}}, {"quantity": "the reaction energy of the ligand's uptake, to the lowest adsorbed product found, in eV", "methods_and_checks": ["Plane-wave PAW DFT on slabs in the DFT code, with no zero-point terms. A learned potential proposed the structures, r²SCAN+rVV10 converged them, and any other method is a single point on those. This sort of step hasn't been checked against measurements. In a related check of 14 measured bonds of H, O, Cl and I atoms to metals, r²SCAN+rVV10 overbound by a mean 12% (28% in the four with a halogen), where RPBE erred by 5%. RPBE has no dispersion term, so can put a state that dispersion binds, as it does a large adsorbed molecule, far too high. The methods' agreement is therefore also counted without it."], "members": [{"member": "1", "note": "Its own record lists a doubt. It counts from a form of the surface 0.38 eV below the prepared one.", "r²SCAN+rVV10": -0.77, "rev-vdW-DF2": -0.88, "RPBE": -1.02}, {"member": "2", "note": "Its own record lists a doubt. It counts from a form of the surface 0.16 eV below the prepared one.", "r²SCAN+rVV10": -0.28, "rev-vdW-DF2": -0.41, "RPBE": -0.57}], "agreement": {"margin": 0.03, "all methods but RPBE": {"on_each_member's_sign": {"agree": 2, "disagree": 0}, "on_each_pair's_order": {"agree": 1, "disagree": 0}}, "all methods": {"on_each_member's_sign": {"agree": 2, "disagree": 0}, "on_each_pair's_order": {"agree": 1, "disagree": 0}}, "rev-vdW-DF2 against r²SCAN+rVV10": {"on_each_member's_sign": {"agree": 2, "disagree": 0}, "on_each_pair's_order": {"agree": 1, "disagree": 0}, "mean_difference": -0.12, "mean_absolute_difference_as_percent_of_the_mean_size": 22.9, "mean_absolute_difference_in_changes_between_members_as_percent_of_their_mean_size": 4.1}, "RPBE against r²SCAN+rVV10": {"on_each_member's_sign": {"agree": 2, "disagree": 0}, "on_each_pair's_order": {"agree": 1, "disagree": 0}, "mean_difference": -0.27, "mean_absolute_difference_as_percent_of_the_mean_size": 51.4, "mean_absolute_difference_in_changes_between_members_as_percent_of_their_mean_size": 8.2}}}, {"quantity": "the desorption energy of the lowest adsorbed product found, in eV", "methods_and_checks": ["Plane-wave PAW DFT on slabs in the DFT code, with no zero-point terms. A learned potential proposed the structures, r²SCAN+rVV10 converged them, and any other method is a single point on those. This sort of step hasn't been checked against measurements. In a related check of 14 measured bonds of H, O, Cl and I atoms to metals, r²SCAN+rVV10 overbound by a mean 12% (28% in the four with a halogen), where RPBE erred by 5%. RPBE has no dispersion term, so can put a state that dispersion binds, as it does a large adsorbed molecule, far too high. The methods' agreement is therefore also counted without it."], "members": [{"member": "1", "note": "Its own record lists a doubt.", "r²SCAN+rVV10": 3.32, "rev-vdW-DF2": 2.86, "RPBE": 1.71}, {"member": "2", "note": "Its own record lists a doubt.", "r²SCAN+rVV10": 2.49, "rev-vdW-DF2": 2.01, "RPBE": 0.63}], "agreement": {"margin": 0.03, "all methods but RPBE": {"on_each_member's_sign": {"agree": 2, "disagree": 0}, "on_each_pair's_order": {"agree": 1, "disagree": 0}}, "all methods": {"on_each_member's_sign": {"agree": 2, "disagree": 0}, "on_each_pair's_order": {"agree": 1, "disagree": 0}}, "rev-vdW-DF2 against r²SCAN+rVV10": {"on_each_member's_sign": {"agree": 2, "disagree": 0}, "on_each_pair's_order": {"agree": 1, "disagree": 0}, "mean_difference": -0.47, "mean_absolute_difference_as_percent_of_the_mean_size": 16.2, "mean_absolute_difference_in_changes_between_members_as_percent_of_their_mean_size": 2.4}, "RPBE against r²SCAN+rVV10": {"on_each_member's_sign": {"agree": 2, "disagree": 0}, "on_each_pair's_order": {"agree": 1, "disagree": 0}, "mean_difference": -1.74, "mean_absolute_difference_as_percent_of_the_mean_size": 59.7, "mean_absolute_difference_in_changes_between_members_as_percent_of_their_mean_size": 30.1}}}, {"quantity": "the reaction energy, to the product in the gas, in eV", "methods_and_checks": ["Plane-wave PAW DFT on slabs in the DFT code, with no zero-point terms. A learned potential proposed the structures, r²SCAN+rVV10 converged them, and any other method is a single point on those. This sort of step hasn't been checked against measurements. In a related check of 14 measured bonds of H, O, Cl and I atoms to metals, r²SCAN+rVV10 overbound by a mean 12% (28% in the four with a halogen), where RPBE erred by 5%. RPBE has no dispersion term, so can put a state that dispersion binds, as it does a large adsorbed molecule, far too high. The methods' agreement is therefore also counted without it."], "members": [{"member": "1", "note": "Its own record lists a doubt. It counts from a form of the surface 0.38 eV below the prepared one.", "r²SCAN+rVV10": 2.55, "rev-vdW-DF2": 1.99, "RPBE": 0.69}, {"member": "2", "note": "Its own record lists a doubt. It counts from a form of the surface 0.16 eV below the prepared one.", "r²SCAN+rVV10": 2.21, "rev-vdW-DF2": 1.59, "RPBE": 0.05}], "agreement": {"margin": 0.03, "all methods but RPBE": {"on_each_member's_sign": {"agree": 2, "disagree": 0}, "on_each_pair's_order": {"agree": 1, "disagree": 0}}, "all methods": {"on_each_member's_sign": {"agree": 2, "disagree": 0}, "on_each_pair's_order": {"agree": 1, "disagree": 0}}, "rev-vdW-DF2 against r²SCAN+rVV10": {"on_each_member's_sign": {"agree": 2, "disagree": 0}, "on_each_pair's_order": {"agree": 1, "disagree": 0}, "mean_difference": -0.59, "mean_absolute_difference_as_percent_of_the_mean_size": 24.8, "mean_absolute_difference_in_changes_between_members_as_percent_of_their_mean_size": 17.6}, "RPBE against r²SCAN+rVV10": {"on_each_member's_sign": {"agree": 2, "disagree": 0}, "on_each_pair's_order": {"agree": 1, "disagree": 0}, "mean_difference": -2.01, "mean_absolute_difference_as_percent_of_the_mean_size": 84.5, "mean_absolute_difference_in_changes_between_members_as_percent_of_their_mean_size": 88.2}}}]}